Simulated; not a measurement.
{"formula": "BaZnAsF", "space_group": "P4/nmm", "property": "point defect", "of": {"defect": "F on As's site"}, "method": {"name": "DD-RSH-CAM supercell at one k-point, with the atoms held where r²SCAN left them after a search in PBEsol, and corrected for its size", "program": "VASP 6.6.1, with our DFT code for the band gap and the permittivities, and pydefect 0.10.1 for the correction"}, "notes": ["Charges from +2 to 0 were calculated, in a supercell of 48 atoms whose images lie 9.5 Å apart. There, at one mean-value k-point, away from Γ, VASP relaxed eleven defect structures with PBEsol, and then, with r²SCAN, the best at each charge that the defect held. A relaxation stops, often at its first step in the second functional, once it is predicted to gain under 4 meV more in the first or 8 meV in the second, and that gain is counted. One that runs out of steps may have up to 50 meV left. The size correction (after Kumagai and Oba) uses a static permittivity of 13.5 to 17.8 by axis.", "Only the nearest neighbours are listed, so longer bonds may be left out.", "In our tests on seven alkali halides, DD-RSH-CAM's gap was within 0.45 eV of the measured one in five, and 0.8 and 1.3 eV too wide in the two fluorides. So this gap may be too wide, and levels may lie nearer one edge or both than is given."], "caution": "Some of these results are doubtful; see the notes after them.", "values": {"host_band_gap_eV": 1.45, "stable_charges": [2, 0], "further_charges_may_be_stable": true, "transition_levels": [{"charges": "+2/0", "above_valence_band_eV": 0.74, "below_conduction_band_eV": 0.71}]}, "structure": {"origin_choice": 2, "cell": {"a": 4.234, "c": 9.566}, "sites": [["Ba", "2c", 0.25, 0.25, 0.3366], ["Zn", "2a", 0.75, 0.25, 0], ["As", "2c", 0.25, 0.25, 0.8455], ["F", "2b", 0.75, 0.25, 0.5]], "relaxed_in": "r²SCAN", "starting_structure": "a calculated one from the Materials Project"}, "ground_state": {"method": "r²SCAN", "program": "our DFT code", "energy_above_hull_meV_per_atom": 0, "magnetic_order": "none"}, "notes_on_the_results": {"notes": ["VASP then ran DD-RSH-CAM on three of the defect's structures and on the perfect cell, with the atoms held. Those are the states that were stable in r²SCAN or might become so, and the hybrid hasn't tested any other charge. The valence-band top is the perfect cell's highest level, moved by r²SCAN's step from its k-point to the true top, and the gap of 1.5 eV is DD-RSH-CAM's by our DFT code. DD-RSH-CAM's share of exact exchange falls from 100% at short range to 14% at long range, which is the inverse of the crystal's electronic permittivity, and is half way between at 0.4 Å.", "As the Fermi level rises through the gap, the defect's charge goes from +2 to 0. (+2/0) lies 0.74 eV above the valence-band top and 0.71 eV below the conduction-band bottom. It takes more than one electron at once, but there the charge +1 lies 0.03 eV higher, so near that a negative U isn't shown. No negative state was found to be stable in the gap.", "Counting from the valence-band top, the study from r²SCAN's energies, in HSE06's gap of 1.0 eV, has (+2/0) at 0.49 eV. That puts (+2/0) 0.51 eV below HSE06's conduction-band bottom.", "At a charge of +2, it has 4 Ba at 2.86 to 2.98 Å and 4 F at 3.04 to 3.09 Å, where As had 4 Zn at 2.58 Å and 4 Ba at 3.46 Å (of which 4 Zn are now 3.68 to 3.76 Å away), and lies 1.2 Å off the site. At a charge of 0, it has 4 F at 2.83 Å and 5 Ba at 2.83 to 3.21 Å, where As had 4 Zn at 2.58 Å and 4 Ba at 3.46 Å (of which 4 Zn are now 3.69 to 3.77 Å away), and lies 1.7 Å off the site.", "No run was made at a negative charge, since the search stops where PBEsol shows no level of the defect's own for more electrons, so such a state isn't ruled out.", "The remaining notes are on the crystal's structure and ground state.", "At its size, the gap in r²SCAN is typically 20 to 40% too narrow, by our tests, and can be under half the real one."], "on_the_method": {"known_error": "This sort of defect wasn't checked systematically, but donors' levels deeper than 0.1 eV were 0.4 eV from measured ones on average, and anion vacancies' 0.2 eV."}}, "run_times": {"this_property": ["Our DFT code, r²SCAN DFPT permittivity and Born charges with their ground state (8 atoms, 256 k-points, further k-points of its own for the field's response): 53 s on 16 vCPUs (AMD EPYC).", "Our DFT code, RPA@r²SCAN dielectric matrix at one q-point with its ground state (8 atoms, 4 k-points, 715 empty bands, 150 eV screening cutoff): 21 s on 16 vCPUs (AMD EPYC).", "Our DFT code, DD-RSH-CAM single point (8 atoms, 147 k-points): 65 s on 16 vCPUs (AMD EPYC).", "Our DFT code, r²SCAN single point (8 atoms, 64 k-points): 8 s on 4 vCPUs (AMD EPYC).", "Our DFT code, HSE06 single point (8 atoms, 147 k-points): 38 s on 16 vCPUs (AMD EPYC).", "Our DFT code, r²SCAN single point with band energies (8 atoms, 147 k-points, bands at 4 k-points): 7 s on 4 vCPUs (AMD EPYC).", "Our DFT code, r²SCAN DFPT Γ-point phonons, permittivity and Born charges with their ground state (8 atoms, 256 k-points, further k-points of its own for the field's response): 78 s on 16 vCPUs (AMD EPYC).", "pydefect, finite-size charge corrections, 11 runs: 2 to 3 s each on 4 vCPUs, summing to 23 s.", "Its runs, timed or not, include those on the perfect crystal, and the semilocal search for the defect's structures."]}}